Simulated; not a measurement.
{"material": "Pd₇Ga₃", "family": "compounds of solder joints and wire bonds", "design": {"compound": "Pd7Ga3", "pad": "Pd", "solder": "Ga"}, "formula": "Pd7Ga3", "started_from": "a structure of the plain compound from a list of calculated crystals, which a learned potential may have relaxed", "space_group_of_that_start": "C2/m", "method": "r²SCAN, at 0 K, with the cell and atoms relaxed and without spin–orbit coupling", "check_against_measurements": {"summary": "For plain compounds the change of volume passed its check against diffraction, where differences between two missed by 1.6 percentage points (root mean square, 106 crystals), or 2.1 for those of Fe and Co (19). Differences in the heat missed calorimetry's by 11 kJ for each mole of atoms on 44 crystals, and by 9 on 8 of Fe and Co. Young's modulus was compared with measurements on 15, one of them calculated in another structure, while Fe₃Al, tried later, gave no value. The energy above rivals is unchecked.", "properties": {"change of volume": {"bar": "met", "least_change_taken_as_resolved": "2.2 percentage points"}, "heat of reaction": {"bar": "missed, with an error in a change of 11 kJ for each mole of atoms, against a bar of 8 and 27 for predicting no change", "least_change_taken_as_resolved": "11.1 kJ/mol of atoms"}, "Young's modulus": {"bar": "missed, with an error in a ratio of a factor of 1.33, against a bar of 1.22 and 1.58 for predicting no change", "least_change_taken_as_resolved": "34%"}}}, "warnings": "The compound is in the lowest of the ordered structures that were tried, which isn't always the one that is known, and it may form only when hot or under pressure. Most measured compounds of Cu, Ni, Fe and Co give out more heat than is calculated, so a positive heat needn't mean that one doesn't form. The rivals are the elements and a list of binary compounds, calculated in the same way, with no solid solutions or ternary compounds. Phonons aren't tested.", "volume_change_on_forming_from_the_solid_elements_percent": -9.57, "heat_of_formation_kJ_per_mole_of_atoms": -57.95, "energy_above_its_rivals_kJ_per_mole_of_atoms": 0.14, "rivals_lowest_mixture_by_shares_of_the_atoms": {"Pd13Ga5": 0.6, "Pd2Ga": 0.4}, "largest_move_of_an_atom_on_relaxing_angstrom": 0.02, "largest_strain_of_the_cells_shape_percent": 0.1, "passes_the_test_of_stability": true, "test_of_stability": "On relaxing, no atom moves by over 0.6 Å and the cell's shape strains by at most 12%. The crystal also lies at most 5 kJ for each mole of atoms above its rivals, or, if the compound without additives already lies above its own rivals, at most 5 kJ more than that.", "volume_cubic_angstrom_per_atom": 14.652, "density_g_per_cm3": 10.813, "structure_before_relaxing": {"cell_angstrom": [[6.8716, -2.0563, 0.0], [6.8716, 2.0563, 0.0], [-1.427, 0.0, 5.336]], "symbols": ["Ga", "Ga", "Ga", "Pd", "Pd", "Pd", "Pd", "Pd", "Pd", "Pd"], "fractional_positions": [[0.0, 0.0, 0.0], [0.19109, 0.19109, 0.66216], [0.80891, 0.80891, 0.33784], [-0.0, -0.0, 0.5], [0.20629, 0.20629, 0.13866], [0.79371, 0.79371, 0.86134], [0.37492, 0.37492, 0.61535], [0.62508, 0.62508, 0.38465], [0.41761, 0.41761, 0.14341], [0.58239, 0.58239, 0.85659]]}, "structure_after_relaxing": {"cell_angstrom": [[6.8015, -2.0362, -0.0047], [6.8015, 2.0362, -0.0047], [-1.4161, 0.0, 5.291]], "symbols": ["Ga", "Ga", "Ga", "Pd", "Pd", "Pd", "Pd", "Pd", "Pd", "Pd"], "fractional_positions": [[0.0, 0.0, 0.0], [0.19101, 0.19101, 0.6642], [0.80899, 0.80899, 0.3358], [-0.0, -0.0, 0.5], [0.20594, 0.20594, 0.13793], [0.79406, 0.79406, 0.86207], [0.37337, 0.37337, 0.61215], [0.62663, 0.62663, 0.38785], [0.41855, 0.41855, 0.1433], [0.58145, 0.58145, 0.8567]]}, "hill_moduli_GPa": {"young": 147.7, "bulk": 166.5, "shear": 54.6}, "elastic_constants_in_the_relaxed_structures_axes_GPa": [[240.1, 150.4, 119.4, 0.0, 10.4, 0.0], [150.4, 241.8, 131.1, -0.0, -1.0, -0.0], [119.4, 131.1, 221.3, -0.0, -5.2, 0.0], [0.0, -0.0, -0.0, 62.4, 0.0, -5.2], [10.4, -1.0, -5.2, 0.0, 49.6, -0.0], [0.0, -0.0, 0.0, -5.2, -0.0, 65.2]], "elasticity": "Voigt order xx, yy, zz, yz, xz, xy, with engineering shears, from stresses under strains of about 1% with the atoms relaxed. The moduli are Hill's means for random grains.", "run_times": ["r²SCAN relaxation of the cell, 2 runs (10 atoms): 39 to 81 s each on 16 vCPUs (AMD EPYC).", "r²SCAN relaxation in a strained cell, 10 runs (10 atoms): 79 to 296 s each on 16 vCPUs (AMD EPYC, Intel Xeon).", "r²SCAN bands in the DFT code (10 atoms): 32 s on 16 vCPUs (AMD EPYC)."]}